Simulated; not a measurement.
{"formula": "KLi2Au2As2", "space_group": "R-3m", "property": "relaxed structure and formation energy", "method": {"name": "r²SCAN", "program": "dft", "known_error": "On compounds other than oxides and halides in our tests, it missed measured formation enthalpies by 0.06 eV per atom and volumes by 1.6% on average. Its competing phases and elements may have used any of our builds. Put on one zero, their energies agreed within 0.13 meV per atom in nine of ten, but about one magnetic run in fifty ended in another state."}, "notes": ["A learned potential took the relaxation's first steps, and DFT finished it. No distortion of lower symmetry was looked for, except any that an order of spins or orbitals brings, so the crystal may be unstable against one.", "The values with spin–orbit coupling rest on a further run, with no atom moved. All the others leave it out.", "The hull is built from a list of measured and predicted phases of these elements, in the same method. Most of those were relaxed by a learned potential and then loosely by DFT, which in a few left the potential's cell as it was.", "In our tests the cohesive energies of 22 transition metals missed by 0.4 eV per atom on average, and a compound carries its elements' errors in proportion.", "The states at the Fermi level are averaged over about 0.1 eV.", "The formation energy is relative to bcc K, bcc Li, fcc Au and black As (not its usual form).", "Our list of phases has no other structure of this formula, so none was compared."], "values": {"formation_energy_eV_per_atom": -0.607, "energy_above_hull_meV_per_atom": 0, "cohesive_energy_eV_per_atom": 2.98, "band_gap_eV": 0.0, "states_at_fermi_level_per_eV_per_atom": 0.14, "unenhanced_sommerfeld_coefficient_mJ_per_K2_per_mol_of_atoms": 0.33, "density_g_per_cm3": 6.75, "volume_Å3_per_atom": 20.99, "magnetic_order": "none", "formation_energy_with_spin_orbit_eV_per_atom": -0.614, "band_gap_with_spin_orbit_eV": 0.0, "states_at_fermi_level_with_spin_orbit_per_eV_per_atom": 0.14, "dimensions_of_bonding": 3, "is_polar": false, "nearest_neighbours_Å": {"Au–As": 2.54, "Li–Au": 2.72, "K–As": 3.49}, "neighbours": {"K": "6 As at 3.49 Å [KAs₆ octahedron, angles 77 to 103°]", "Li": "3 Au at 2.72 Å, 4 As (1 at 2.73 and 3 at 2.87 Å) and 3 Li at 2.86 Å [LiAs₄ tetrahedron, angles 99 to 119°]", "Au": "3 As at 2.54 Å and 3 Li at 2.72 Å", "As": "3 Au at 2.54 Å, 4 Li (1 at 2.73 and 3 at 2.87 Å) and 3 K at 3.49 Å"}, "shortest_distances_of_other_pairs_Å": {"Au–Au": 3.43, "K–Au": 3.73, "K–Li": 3.79}, "lowest_mixture_of_other_formulas": [{"formula": "Li2AuAs", "space_group": "Cmcm", "share_of_atoms": 0.571, "formation_energy_eV_per_atom": -0.64, "structure_is_by_analogy": true}, {"formula": "K3Au3As2", "space_group": "R-3m", "share_of_atoms": 0.277, "formation_energy_eV_per_atom": -0.577, "structure_is_by_analogy": true}, {"formula": "K2Au3As2", "space_group": "C2/m", "share_of_atoms": 0.091, "formation_energy_eV_per_atom": -0.458, "structure_is_from": "Alexandria"}, {"formula": "K3As11", "space_group": "Pbcn", "share_of_atoms": 0.061, "formation_energy_eV_per_atom": -0.348, "structure_is_from": "the Materials Project"}], "energy_above_that_mixture_meV_per_atom": -19}, "structure": {"cell": {"a": 4.356, "c": 26.824}, "sites": [["K", "3a", 0, 0, 0], ["Li", "6c", 0, 0, 0.1414], ["Au", "6c", 0, 0, 0.436], ["As", "6c", 0, 0, 0.2433]], "relaxed_in": "r²SCAN", "before_relaxation": {"source": "a guess, made by putting other elements into another crystal's structure, and relaxing or resizing it with learned potentials", "space_group": "R-3m", "cell": {"a": 4.387, "c": 26.895}, "sites": [["K", "3a", 0, 0, 0], ["Li", "6c", 0, 0, 0.1399], ["Au", "6c", 0, 0, 0.4359], ["As", "6c", 0, 0, 0.2415]]}}, "notes_on_the_results": {"notes": ["Through its 4 As, Li shares edges with 3 Li and 3 Au, and corners with 6 Li (Li–As–Li 99°) and 6 Au. Through its 3 As, Au shares edges with 3 Li, and corners with 6 Li and 6 Au (Au–As–Au 118°). That count leaves out K.", "The relaxed crystal is itself among the listed phases, one built by analogy with a form of KLi₂Au₂Sb₂.", "No moments survive from a start with parallel spins."]}, "run_times": {"relaxation_and_ground_state": ["The learned potential PET-MAD, first guess at the structure, which DFT may not use (7 atoms): 13 s on 4 vCPUs (AMD EPYC).", "r²SCAN single point, 4 runs (7 atoms): from 9 s (64 k-points, spin-polarised) to 15 s (256 k-points, spin-polarised, light settings) on 4 vCPUs (Intel Xeon), summing to 47 s.", "r²SCAN relaxation (7 atoms, 338 k-points, 5 steps): 9 s on 16 vCPUs (Intel Xeon).", "r²SCAN single point with band energies (7 atoms, 392 k-points, bands at 156 k-points): 27 s on 4 vCPUs (Intel Xeon).", "r²SCAN single point with density of states (7 atoms, 196 k-points, 1,568-point k-mesh for the density of states): 12 s on 4 vCPUs (Intel Xeon).", "r²SCAN+SOC single point with density of states (7 atoms, 196 k-points, 1,568-point k-mesh for the density of states): 23 s on 16 vCPUs (Intel Xeon).", "Together these used 15 vCPU-minutes."]}}